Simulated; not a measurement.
{"formula": "C20H20F4N8O10", "space_group": "P-1", "property": "Bader charges", "method": {"name": "r²SCAN+rVV10, with Bader's analysis of the density", "program": "our DFT code", "known_error": "In our tests on over 100 crystals, our DFT code's and VASP's mean charges of an element differed by 0.01 e in the median, and by about 0.3 e at most, in perchlorates, where our DFT code's match a calculation with all the electrons."}, "notes": ["Sites are numbered by element in the order of the structure's list, and are given only where an element's atoms differ by 0.05 e or more.", "A Bader charge is not an oxidation state: in a salt it's usually smaller, and in an alloy it also counts how the atoms share the space.", "Our own script averages the atoms' charges, and gives any maximum of the density on a bond between two like atoms of a non-metal or metalloid to those atoms.", "The remaining notes are on the crystal's structure and ground state.", "In a crystal of molecules, the gap in r²SCAN+rVV10 was typically 35 to 45% narrower than by G₀W₀ in our tests."], "structure": {"cell": {"a": 6.844, "b": 8.408, "c": 10.114, "alpha": 97.88, "beta": 97.92, "gamma": 99.06}, "sites": [["C", "2i", 0.0228, 0.1481, 0.0877], ["C", "2i", 0.1276, 0.7347, 0.4935], ["C", "2i", 0.1398, 0.9951, 0.9121], ["C", "2i", 0.2039, 0.645, 0.2663], ["C", "2i", 0.2895, 0.3222, 0.7094], ["C", "2i", 0.2911, 0.9299, 0.373], ["C", "2i", 0.291, 0.8125, 0.268], ["C", "2i", 0.3276, 0.5451, 0.8916], ["C", "2i", 0.4178, 0.6496, 0.8192], ["C", "2i", 0.4525, 0.5963, 0.6852], ["H", "2i", 0.0265, 0.7366, 0.8852], ["H", "2i", 0.0669, 0.4997, 0.3899], ["H", "2i", 0.1569, 0.1448, 0.1598], ["H", "2i", 0.1742, 0.999, 0.8106], ["H", "2i", 0.1977, 0.3029, 0.8923], ["H", "2i", 0.2091, 0.9825, 0.5595], ["H", "2i", 0.2752, 0.9885, 0.9806], ["H", "2i", 0.2976, 0.5807, 0.9931], ["H", "2i", 0.3524, 0.0577, 0.375], ["H", "2i", 0.4022, 0.3871, 0.5422], ["O", "2i", 0.0553, 0.701, 0.5934], ["O", "2i", 0.0744, 0.1455, 0.9546], ["O", "2i", 0.1936, 0.5329, 0.1725], ["O", "2i", 0.2293, 0.1781, 0.6592], ["O", "2i", 0.4638, 0.315, 0.3861], ["N", "2i", 0.1305, 0.6183, 0.3844], ["N", "2i", 0.2111, 0.8902, 0.4829], ["N", "2i", 0.2686, 0.3841, 0.8376], ["N", "2i", 0.3804, 0.4328, 0.6386], ["F", "2i", 0.373, 0.8458, 0.16], ["F", "2i", 0.4774, 0.8083, 0.869]], "relaxed_in": "r²SCAN+rVV10", "starting_structure": "a measured one from the Crystallography Open Database"}, "values": {"mean_charges_e": {"C": 1.0, "H": 0.28, "O": -1.22, "N": -1.34, "F": -0.68}, "charges_of_unlike_sites_e": {"C1": 0.47, "C2": 2.0, "C3": 0.45, "C4": 1.48, "C5": 2.0, "C6": 0.49, "C7": 0.57, "C8": 0.49, "C9": 0.58, "C10": 1.48, "H1": 0.07, "H2": 0.53, "H3": 0.04, "H4": 0.08, "H5": 0.55, "H6": 0.54, "H7": 0.06, "H8": 0.21, "H9": 0.19, "H10": 0.54, "O1": -1.25, "O2": -1.12, "O3": -1.22, "O4": -1.27, "O5": -1.24}, "mean_basin_volumes_Å3": {"C": 7.0, "H": 4.3, "O": 16.7, "N": 13.2, "F": 15.0}}, "ground_state": {"method": "r²SCAN+rVV10", "program": "our DFT code", "energy_above_hull_meV_per_atom": 218, "magnetic_order": "none"}, "notes_on_the_results": {"notes": ["The remaining notes are on the crystal's structure and ground state.", "Its volume ends 5% smaller than in the measured structure from which it began. The calculation leaves out thermal and zero-point expansion."]}, "run_times": {"this_property": ["Our DFT code, r²SCAN+rVV10 single point with Bader charges (62 atoms, 72 k-points): 57 s on 16 vCPUs (Intel Xeon)."]}}